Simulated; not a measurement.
{"material": "amorphous In₅₆Si₂₆Ga₁₀W₈ oxide", "family": "amorphous oxide semiconductors", "design": {"base": "In", "second": "W", "second_percent": 8, "third": "Si", "third_percent": 26, "fourth": "Ga", "fourth_percent": 10}, "nominal_atomic_percent": {"Ga": 3.64, "In": 20.36, "O": 63.64, "Si": 9.45, "W": 2.91}, "method": "The learned potential PET-MAD-S 1.6 cooled 6 melts of about 100 atoms (starting temperature 3600 to 4100 K) at 79 to 91 K/ps, with its pressure corrected to DFT's, to 45% of their starting temperature, and then to 300 K in a few ps. r²SCAN+rVV10 then relaxed each glass's atoms and volume at 0 K. Springs kept the hot anions from pairing. So fast a quench leaves more disorder than a real glass has, and the composition may really crystallise or unmix. VASP then calculated the cells in r²SCAN+rVV10 at one k-point, without spin. A cell counts as relaxed if no force is over 0.15 eV/Å. A learned potential proposes how the ions follow a strain or a field, and directions in which it slides are pinned. That can leave one cell's modulus a fifth too high. The moduli are Voigt's averages, an upper bound. Neighbours are counted within 1.32 times the cation's usual distance to its three nearest anions, and their means are over the cations. The mean bond length averages each kind of bond's median. The formation energy is from the elements' crystals and molecules, whose runs had their own cutoff and k-meshes, with no correction. The electrons' responses are plain r²SCAN's. The spectrum is of independent electrons on a finer mesh, with the empty bands raised by HSE06's shift. Tauc's line is fitted where α is 30,000 to 200,000 per cm, and no gap is given where it ends well below the cells' lowest transitions. The index is at 633 nm, from ε∞ in a finite field, with that spectrum's dispersion.", "check_against_measurements": {"summary": "Against measurements on dense films and bulk glasses of oxides and oxynitrides, this method's mean error, and its root-mean-square error in a change, were: density 1% low and 5% (45 cases); Young's modulus 18% low and 21% (29 cases); index 1% high and 3% (34 cases); dielectric constant κ 3% low and 37% (76 cases); Tauc gap 13% low and 23% (31 cases, and 1 with no value). Over amorphous materials of all sorts, they were 1% high and 2% for 50 bond lengths, and 1% high and 13% for 53 coordination numbers. No formation energy or thermal conductivity was compared.", "properties": {"density": {"bar": "met", "least_change_taken_as_resolved": "12%"}, "Young's modulus": {"bar": "missed, with an error in a change of 21% (23% among films), against a bar of 11% and 64% for predicting no change", "least_change_taken_as_resolved": "26%"}, "refractive index": {"bar": "missed, with an error in a change of 4.1% among films, against a bar of 3.5% and 19% for predicting no change", "least_change_taken_as_resolved": "7%"}, "dielectric constant κ": {"bar": "missed, with an error in a change of 37% (45% among films), against a bar of 15% and 90% for predicting no change", "least_change_taken_as_resolved": "57%"}, "mean bond length": {"bar": "missed, with an error in a change of 2.7% among films, against a bar of 2% and 22% for predicting no change", "least_change_taken_as_resolved": "4%"}, "mean coordination number": {"bar": "missed, with an error in a change of 13% (15% among films), against a bar of 10% and 69% for predicting no change", "least_change_taken_as_resolved": "17%"}}}, "density_g_per_cm3": {"mean": 5.487, "standard_error": 0.078, "cells": 6}, "youngs_modulus_gpa": {"mean": 82.612, "standard_error": 4.048, "cells": 6}, "refractive_index": {"mean": 1.878, "standard_error": 0.016, "cells": 4}, "static_dielectric_constant": {"mean": 11.358, "standard_error": 0.391, "cells": 4}, "tauc_gap_ev": {"mean": 3.589, "standard_error": 0.056, "cells": 4}, "mean_coordination": {"mean": 5.028, "standard_error": 0.062, "cells": 6}, "mean_bond_length_angstrom": {"mean": 1.993, "standard_error": 0.005, "cells": 6}, "formation_energy_ev_per_atom": {"mean": -2.17, "standard_error": 0.005, "cells": 6}, "reuss_lower_bound_on_youngs_modulus_gpa": 75.018, "neighbours": {"Ga": {"O": {"number": 4.591, "median_distance_angstrom": 1.881}}, "In": {"O": {"number": 5.557, "median_distance_angstrom": 2.147}}, "O": {"Ga": {"number": 0.264, "median_distance_angstrom": 1.881}, "In": {"number": 1.775, "median_distance_angstrom": 2.147}, "Si": {"number": 0.586, "median_distance_angstrom": 1.634}, "W": {"number": 0.243, "median_distance_angstrom": 1.858}}, "Si": {"O": {"number": 4.0, "median_distance_angstrom": 1.634}}, "W": {"O": {"number": 5.167, "median_distance_angstrom": 1.858}}}, "spectrum": {"note": "Near and below the gap it includes the defect states that so fast a quench leaves.", "photon_energy_ev": [2.6, 3.1, 3.6, 4.1, 4.6, 5.1, 5.6, 6.1, 6.6], "epsilon_2": [0.0, 0.0, 0.022, 0.218, 0.608, 1.086, 1.674, 2.084, 2.18]}, "notes_on_the_results": {"remarks": ["HSE06's highest filled and lowest empty levels at Γ, which may be a defect's, lie 3.26, 3.52, 3.50, 3.45 eV apart in the cells. It puts the six levels on each side of the gap 1.12 eV further apart, on average, than r²SCAN does.", "Tauc's line is fitted to the cells' mean r²SCAN spectrum of independent electrons, raised by that much, where α is 30,000 to 200,000 cm⁻¹. α first reaches 10,000 cm⁻¹ at 3.90 eV and 100,000 cm⁻¹ at 4.85 eV.", "The cells' own indices are 1.897, 1.829, 1.899, 1.886, and those cells' mean density is 5.430 g/cm³."]}, "run_times": ["melt and quench on the learned potential PET-MAD-S 1.6 (with VASP's single points, to correct its pressure), 6 runs (99 to 102 atoms): 2,897 to 5,956 s each on 16 vCPUs (AMD EPYC, Intel Xeon).", "r²SCAN+rVV10 relaxation in VASP, 6 runs (99 to 102 atoms): 1,031 to 24,313 s each on 16 vCPUs (AMD EPYC).", "r²SCAN response to a field in VASP, 4 runs (99 to 102 atoms): 1,407 to 3,746 s each on 16 vCPUs (AMD EPYC, Intel Xeon).", "r²SCAN+rVV10 force constants in VASP, 4 runs (99 to 102 atoms): 1,131 to 5,657 s each on 16 vCPUs (AMD EPYC).", "r²SCAN+rVV10 elastic constants in VASP, 6 runs (99 to 102 atoms): 2,705 to 4,080 s each on 16 vCPUs (AMD EPYC, Intel Xeon).", "HSE06 levels in VASP, 4 runs (99 to 102 atoms): 278 to 337 s each on 16 vCPUs (AMD EPYC).", "r²SCAN optical spectrum in VASP, 4 runs (99 to 102 atoms): 1,106 to 1,940 s each on 16 vCPUs (AMD EPYC, Intel Xeon)."]}